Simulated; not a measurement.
{"conductor": "Mo (bcc)", "boundary": "Σ3 (110)/(114)[1-10] asymmetric tilt boundary", "disorientation_deg": 60.0, "series": ["The resistance of grain boundaries in Mo (bcc): the misorientation of the (111) twin, on other planes through [1-10]", "The resistance of the Σ3 (110)/(114)[1-10] asymmetric tilt boundary in cubic conductors"], "method": "Landauer transmission at zero bias between two semi-infinite perfect crystals, from plane-wave PAW DFT in our DFT code, in r²SCAN, PBEsol and LAK (the meta-GGA of Lebeda, Aschebrock and Kümmel), all on one structure. The junction's potential comes from a slab of 69 atoms, with about 15 Å or more of each crystal, k-points that span 38 Å or more, a Gaussian smearing of 0.1 eV and no search for lower electronic states. The program then solved that slab again with Fermi–Dirac occupations at 300 K, on k-points that it chose for an error of 1% in the resistance (495 inequivalent ones in r²SCAN, where the table of runs counts the first run's). Each crystal's potential comes from a bulk run of its own. The plane waves fade out smoothly around 450 eV in r²SCAN, 300 eV in PBEsol and 570 eV in LAK. The conductance per area, G, is averaged over the electrons' energies at 300 K, with the atoms at rest, and is summed over 813 inequivalent k-points in r²SCAN, which the program refined. With G₁ and G₂ the perfect crystals' ballistic conductances, the specific resistance is 1/G − (1/G₁ + 1/G₂)/2, a formula that takes the arriving electrons' directions to be randomised. 1 fΩ m² is 10⁻¹⁵ Ω m².", "structure_found_by": "The clean boundary is flat, ordered and at 0 K. 2,206 trials on interatomic potentials, ranked by the learned potential PET-MAD, proposed its forms. r²SCAN relaxed the best in a periodic bicrystal, whose boundaries are about 15 Å apart, and this is the lowest that ended soundly, or the simplest that ties with it. It was then set between two perfect crystals at r²SCAN's lattice, which were held at the offset of that bicrystal's grains, and r²SCAN relaxed the 21 Å between them again, in a slab with about 7 Å or more of each.", "tests": "On 15 ordered grain boundaries in 11 conductors, 25 Å of each crystal in the slab changed the resistance by at most 0.5%. Relaxing a region about 10 Å thicker around each of those boundaries changed its resistance by at most 2%. As a second code, SIESTA with TBtrans repeated 200 of our smaller ordered boundaries in PBEsol, on the same structures and by the same formula. Of those, 95 had a guest, and 183 were drawn at random. It gave no result on 2 more. Our DFT code's whole resistance differed from SIESTA's by a median 1.3%, and by at most 20%.", "lab_check": "This method missed its lab check. As a share of what measured polycrystals show for each boundary crossed, which is itself uncertain by up to twofold, the median resistance of clean coincidence boundaries was about 90% in Al, 20% in Cu and 20% in Ni. Against less certain measurements it was about 50% in Au and 80% in Mo. Aluminium's coherent twin resisted 9 times as much as in its one measurement, in each of two programs. Earlier studies by this method missed too, as real boundaries in bulk metals resisted more than the calculated ones.", "results": {"r²SCAN": {"specific_resistance_fOhm_m2": 0.886, "conductance_per_fOhm_m2": 0.5799, "perfect_crystal's_ballistic_conductance_per_fOhm_m2": {"lower grain": 1.16, "upper grain": 1.23}, "percent_of_channels_reflected": {"lower grain": 49.9, "upper grain": 52.8}, "percent_that_must_reflect_for_want_of_a_channel_at_the_same_wavevector_of_this_cell": {"lower grain": 12.0, "upper grain": 18.0}, "program's_estimate_of_the_k_sum's_error_in_the_conductance_percent": 0.6}, "PBEsol": {"specific_resistance_fOhm_m2": 0.866, "conductance_per_fOhm_m2": 0.5957, "perfect_crystal's_ballistic_conductance_per_fOhm_m2": {"lower grain": 1.2, "upper grain": 1.27}, "percent_of_channels_reflected": {"lower grain": 50.2, "upper grain": 53.0}, "percent_that_must_reflect_for_want_of_a_channel_at_the_same_wavevector_of_this_cell": {"lower grain": 13.0, "upper grain": 18.0}, "program's_estimate_of_the_k_sum's_error_in_the_conductance_percent": 0.6}, "LAK": {"specific_resistance_fOhm_m2": 0.912, "conductance_per_fOhm_m2": 0.5609, "perfect_crystal's_ballistic_conductance_per_fOhm_m2": {"lower grain": 1.11, "upper grain": 1.19}, "percent_of_channels_reflected": {"lower grain": 49.7, "upper grain": 52.7}, "percent_that_must_reflect_for_want_of_a_channel_at_the_same_wavevector_of_this_cell": {"lower grain": 12.0, "upper grain": 17.0}, "program's_estimate_of_the_k_sum's_error_in_the_conductance_percent": 0.7}}, "range_across_methods_as_percent_of_their_mean": 5.2, "resistivity_that_one_such_boundary_across_a_line_every_10_nm_would_add_uOhm_cm": {"r²SCAN": 8.86, "PBEsol": 8.66, "LAK": 9.12}, "copper_calculated_likewise": {"boundary": "Σ5 (210)[001] symmetric tilt boundary", "specific_resistance_fOhm_m2": {"r²SCAN": 0.142, "PBEsol": 0.14, "LAK": 0.146}, "this_boundary's_over_that": {"r²SCAN": 6.2, "PBEsol": 6.2, "LAK": 6.2}}, "the_boundary": {"about": "In r²SCAN, for the clean boundary in the periodic bicrystal. A bond joins atoms within 3.8 Å. An atom is disturbed if its neighbours lie, as a root mean square, over a tenth of the shortest bond from their places in either grain.", "lattice_constants_A": [3.151, 3.151, 3.151], "energy_J_m2": 1.728, "excess_volume_A3_per_A2": 0.22, "repeat's_area_A2": 21.1, "the_boundary's_plane_is": "no mirror or glide plane", "disturbed_atoms_per_nm2": 33.2, "net_bonds_missing_per_nm2": 19.0, "shortest_distances_A": {"bicrystal": {"Mo–Mo": 2.47}, "bulk": {"Mo–Mo": 2.73}}}, "its_electrons": {"method": "r²SCAN", "percent_reflected_at_0.15_eV_below_the_Fermi_level_at_it_and_0.15_eV_above": [50, 51, 52], "least_and_most_Bader_charge_e": {"between_the_crystals": {"Mo": [-0.21, 0.09]}, "in_the_lower_crystal": {"Mo": 0.01}}}, "structure": {"repeat_in_the_plane_A": [[4.4559, 0.0, 0.0], [2.2279, 4.7262, 0.0]], "lower_crystal": {"fills_the_heights_below_A": 3.006, "vectors_A": [[-2.2279, -1.5754, 0.0], [2.2279, -1.5754, 0.0], [0.0, 1.5754, 2.2279]], "atoms_A": [["Mo", 4.456, 3.151, 6.348]]}, "atoms_between_A": [["Mo", 4.456, 1.578, 4.123], ["Mo", 2.228, 0.002, 4.123], ["Mo", 2.228, 3.152, 4.122], ["Mo", 4.456, 3.153, 6.35], ["Mo", 0.0, 0.002, 6.351], ["Mo", 2.228, 1.575, 6.353], ["Mo", 2.228, 0.002, 8.574], ["Mo", 4.456, 1.576, 8.585], ["Mo", 2.228, 3.156, 8.586], ["Mo", 2.228, 1.58, 10.795], ["Mo", 0.0, 0.0, 10.808], ["Mo", 4.456, 3.14, 10.81], ["Mo", 2.228, 0.04, 12.91], ["Mo", 4.456, 1.55, 13.062], ["Mo", 2.228, 3.113, 13.106], ["Mo", 4.456, 3.413, 14.975], ["Mo", 2.228, 1.387, 15.431], ["Mo", 2.228, 3.979, 16.256], ["Mo", 4.456, 1.824, 16.962], ["Mo", 4.456, 4.503, 17.734], ["Mo", 2.228, 2.392, 18.448], ["Mo", 4.456, 0.295, 19.205], ["Mo", 4.456, 2.909, 19.923], ["Mo", 2.228, 0.82, 20.696], ["Mo", 2.228, 3.434, 21.421], ["Mo", 4.456, 1.338, 22.172], ["Mo", 4.456, 3.964, 22.906], ["Mo", 2.228, 1.87, 23.662]], "upper_crystal": {"fills_the_heights_above_A": 24.021, "vectors_A": [[4.4559, 0.0, 0.0], [2.2279, 4.7262, 0.0], [-2.2279, -2.1005, 0.7426]], "atoms_A": [["Mo", 2.228, 0.82, 20.679]]}}, "run_times": ["r²SCAN relaxation between two leads, in our DFT code (46 atoms): 48 s on 16 vCPUs (AMD EPYC).", "r²SCAN transmission in our DFT code (69 atoms): 14,478 s on 32 vCPUs (AMD EPYC).", "PBEsol transmission in our DFT code (69 atoms): 5,187 s on 32 vCPUs (AMD EPYC).", "LAK transmission in our DFT code (69 atoms): 35,704 s on 32 vCPUs (AMD EPYC)."]}